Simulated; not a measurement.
{"property": "formation energy and charge levels of a defect in a 2D semiconductor or insulator", "host": "monolayer GaSe (GaSe type)", "formula": "GaSe", "defect": "Re on a site of Ga", "symbol": "Re_Ga", "series": ["Atoms on a site of Ga, in monolayer GaSe, with what is put in changing", "Monolayers with Re on the site of a cation, with the host changing"], "method": "Plane-wave PAW DFT in our DFT code, on a free-standing monolayer that repeats only in its plane, with no symmetry and no vibrations. r²SCAN+rVV10 made 92 rough relaxations in a cell of 48 sites at one k-point, from different sites, remade bonds, random moves and net spins, and from the lowest neutral shapes among 120 relaxations in a learned potential. The search had no starts from the learned potential PET-MAD. In 3,051 other cases its starts gave a neutral form over 0.1 eV (4% of a typical gap) below the other first starts' in 1.0%, and such a form of another defect in 2.4%. That test covered only neutral states. r²SCAN+rVV10 relaxed the lowest few at each charge in the main cell of 144 sites at Γ, and HSE06, which has no dispersion here, relaxed the lowest few of those, and each charge's shape at the next. r²SCAN+rVV10 also tried HSE06's lowest. rev-vdW-DF2 relaxed only r²SCAN+rVV10's lowest, or failing that HSE06's. Each of these three functionals has its own lattice, which is held. Forces were brought under 0.025 eV/Å. The charges from −2 to +2 were tried. The screened hybrid is a single point on HSE06's structure. It is r²SCAN with a share of exact exchange that follows the sheet's calculated screening, from 13% at short range to 100% at long range. Spin–orbit coupling is only in the values that name it, which are single points with any moment along the normal. Each listed charge's lowest state in the main cell was tested by our DFT code's search for lower electronic states. A charged cell is corrected to a lone defect by our own form of the dielectric-slab correction (after Komsa and others, Phys. Rev. X 4, 031044), with r²SCAN+rVV10's static polarisabilities and the far atoms' potentials.", "lab_check_and_known_error": "This kind missed its lab check for levels, sites and ionisation energies, and passed it for the type of doping. The levels were measured by tunnelling in Mo and W dichalcogenides on substrates, while these sheets are free, and are themselves uncertain by 0.1 to 0.35 eV. With spin–orbit shifts added, HSE06's one-electron levels missed 21 measured depths by 0.30 eV on average (14% of the gap, against a mark of 10%), mostly by being shallower, and ordered 87% of clearly different pairs rightly. Its charge transition levels missed 12 by 0.29 eV (15%), the screened hybrid's by 0.27 (14%), and both ordered only 55% rightly. HSE06 had the measured type of doping in 24 of 26 cases, and the site, shape or spin in 10 of 14, some of them measured on thicker crystals, and two hosts' ionisation energies missed by 3% on average. Before doubtful measurements were set aside those were 25 of 29, 10 of 15 and, for three hosts, 6%. No formation energy was checked against a measurement. In r²SCAN+rVV10, and mostly in Mo and W dichalcogenides, a cell about twice as large moved formation energies and levels by 0.02 eV on average (under 1% of the mean energy or gap), though a shallow carrier's can move by 0.2. In that functional VASP repeated 49 formation energies to 0.02 eV on average (0.7% of their mean size), and 99 levels to under 0.01 eV (0.3% of the gap). In 59 cases from across this kind, a search with three times the starts found an HSE06 state that was over 0.1 eV lower (4% of a typical gap) at 10 of 195 charges, by up to 0.85 eV, though at none in a Mo or W dichalcogenide.", "definitions": "A defect counts as named while its guests stay near their sites and no other atom leaves its own by most of a bond. Other defects of the same atoms, such as swaps, weren't searched in full. Charge transition levels are thermodynamic, between the lowest shapes and spins found at each charge, and include the weakly screened energy of charging a sheet in vacuum. Of the band gaps, only the screened hybrid's and G₀W₀'s have that energy too, so a level just beyond another method's edge (a negative depth) can be inside a free sheet's gap. The screened hybrid's depths can be a few tenths of an eV too large, as its gap is mostly wider than G₀W₀'s and lacks spin–orbit coupling. A substrate or a dielectric would narrow the gap, and make donors and acceptors shallower. A carrier spreads over the cell if its mean weight on the outer half of the atoms is over 60% of that on all. A charge that is only such a carrier isn't counted, and a method that doesn't hold a charge has no value for its levels. A defect that is positive at mid-gap acts as a donor, and one that is negative as an acceptor, while a neutral one may still be a deep trap. There two charges are given where a level lies within 0.1 eV, and a neutral defect's spread carrier counts as given up. The screening length is 2π times the in-plane polarisability. One-electron levels are Kohn–Sham eigenvalues above that method's valence band, aligned by the far atoms with no charge correction. They're among the ten bands on either side of the last filled one, less those that spread over the cell. Without spin or spin–orbit coupling each holds two electrons. HSE06's solid reservoirs have r²SCAN+rVV10's cells, which are scaled to its own minimum unless they hold layers, chains or molecules. In a limit that is rich in one of the host's elements, the monolayer sets the other's, and no further compound is considered. A method in which the monolayer is unstable against its elements has no such limits. Heights count from the bent sheet, and nearest atoms are in Å from the defect's middle, with z along the normal. Moments are Hirshfeld's. A small v is a vacancy.", "notes": ["HSE06 suits metals poorly, so its formation energies that rest on metallic Re are less sure, though the levels don't rest on that. In HSE06, r²SCAN+rVV10 and rev-vdW-DF2 that metal has a cohesion of about 6.8, 8.0 and 8.1 eV an atom.", "Re_Ga(+1) has another spin within 0.05 eV in HSE06, so its spin is undecided.", "Re_Ga(0) has another spin within 0.05 eV in HSE06, so its spin is undecided.", "Re_Ga(-1) is counted, in r²SCAN+rVV10 and the runs that start from it, with a net spin of 1 μB.", "Re_Ga(-2) has another spin within 0.05 eV in HSE06, so its spin is undecided.", "At the charge -2 the atoms ended as another defect than HSE06's, or didn't settle, in rev-vdW-DF2, so those values are left out.", "In the screened hybrid the charge +2 isn't listed as stable, since it's the lowest only at Fermi levels where the perfect sheet itself traps carriers, or within 0.05 eV of those."], "host_values": {"lattice_constants_Å": {"HSE06": [3.776], "r²SCAN+rVV10": [3.751], "rev-vdW-DF2": [3.793]}, "bonds_in_HSE06_Å": {"Ga–Ga": [2.46], "Ga–Se": [2.47]}, "band_gap_eV": {"HSE06": 2.85, "screened hybrid": 3.74, "r²SCAN+rVV10": 2.59, "rev-vdW-DF2": 1.86, "r²SCAN+rVV10 with spin–orbit coupling": 2.57, "G₀W₀ from r²SCAN, on HSE06's structure": 3.68}, "valence_band_from_the_vacuum_eV": {"HSE06": -6.31, "screened hybrid": -6.79, "r²SCAN+rVV10": -6.08, "rev-vdW-DF2": -6.02, "r²SCAN+rVV10 with spin–orbit coupling": -6.06}, "static_screening_length_in_r²SCAN+rVV10_Å": 37.5, "carriers_trapped_by_the_perfect_sheet": {"about": "In the same cells and methods, the sheet with no defect was searched for a pair of holes or of electrons that traps itself, from joined atoms and broken bonds, and in HSE06 for a single carrier, from a few distortions. A positive depth means that they are lower trapped than in the band, and a negative one that the state is metastable. No barrier to trapping was calculated, and none of this was checked against a measurement.", "states": [{"carriers": "two electrons", "structure_in_HSE06": "One Ga lies 0.44 Å inwards and 0.91 Å sideways from a site of Ga, with 2 Ga at 2.42 and 2.65 Å and 2 Se at 2.49 Å. From it, that site's other neighbours are 1 Se at 3.48 Å. One Ga lies 0.45 Å inwards and 0.92 Å sideways from a site of Ga, with 2 Ga at 2.42 and 2.65 Å and 2 Se at 2.48 and 2.50 Å. From it, that site's other neighbours are 1 Se at 3.50 Å. Those two sites are 4.51 Å apart.", "transition": "(0/-2)", "below_the_conduction_band_eV": {"HSE06": -0.55, "screened hybrid": -0.11, "r²SCAN+rVV10": -0.57}}, {"carriers": "a hole", "structure_in_HSE06": "No bond is made or broken. The largest moment is 0.08 μB, on Se.", "transition": "(+1/0)", "above_the_valence_band_eV": {"HSE06": -0.27, "screened hybrid": 0.17}}, {"carriers": "two holes", "structure_in_HSE06": "Of the host's atoms, these have drawn apart: Ga–Ga from 2.46 to 4.26 Å.", "transition": "(+2/0)", "above_the_valence_band_eV": {"HSE06": -0.57, "screened hybrid": -0.21, "r²SCAN+rVV10": -0.91}}]}, "formation_energy_eV_per_formula_unit": {"HSE06": -1.42, "r²SCAN+rVV10": -1.26, "rev-vdW-DF2": -1.06}}, "formation_energy_when_neutral_eV": {"from hcp Re and solid Ga (Cmce)": {"HSE06": 4.01, "r²SCAN+rVV10": 4.17, "rev-vdW-DF2": 3.99}, "on the two limits": "They are lower bounds, since a guest's own compounds with the host's elements may form first, which can raise them by several eV.", "Ga-rich, with Re from hcp Re": {"HSE06": 4.01, "r²SCAN+rVV10": 4.17, "rev-vdW-DF2": 3.99}, "Se-rich, with Re from hcp Re": {"HSE06": 2.59, "r²SCAN+rVV10": 2.91, "rev-vdW-DF2": 2.93}}, "charge_with_the_Fermi_level_at_mid_gap": {"HSE06": "0", "screened hybrid": "0", "r²SCAN+rVV10": "0", "rev-vdW-DF2": "0"}, "charges_stable_within_the_gap": {"HSE06": [1, 0, -1], "screened hybrid": [1, 0, -1, -2]}, "charge_transition_levels": [{"transition": "(+2/+1)", "from_the_vacuum_eV": {"HSE06": -6.72, "screened hybrid": -6.76, "r²SCAN+rVV10": -6.64, "rev-vdW-DF2": -6.63, "r²SCAN+rVV10 with spin–orbit coupling": -6.66}, "above_the_valence_band_eV": {"HSE06": -0.41, "screened hybrid": 0.04, "r²SCAN+rVV10": -0.55, "rev-vdW-DF2": -0.61, "r²SCAN+rVV10 with spin–orbit coupling": -0.6}, "below_the_conduction_band_eV": {"HSE06": 3.26, "screened hybrid": 3.7, "r²SCAN+rVV10": 3.14, "rev-vdW-DF2": 2.47, "r²SCAN+rVV10 with spin–orbit coupling": 3.17}, "notes_on_the_results": {"caution": ["In HSE06 and the screened hybrid the perfect sheet's own level for trapped holes is deeper than this one or within 0.2 eV of it, so in this step the defect holds them little better, if at all."]}}, {"transition": "(+1/0)", "from_the_vacuum_eV": {"HSE06": -5.66, "screened hybrid": -5.7, "r²SCAN+rVV10": -5.61, "rev-vdW-DF2": -5.67, "r²SCAN+rVV10 with spin–orbit coupling": -5.64}, "above_the_valence_band_eV": {"HSE06": 0.65, "screened hybrid": 1.1, "r²SCAN+rVV10": 0.47, "rev-vdW-DF2": 0.35, "r²SCAN+rVV10 with spin–orbit coupling": 0.42}, "below_the_conduction_band_eV": {"HSE06": 2.2, "screened hybrid": 2.64, "r²SCAN+rVV10": 2.12, "rev-vdW-DF2": 1.52, "r²SCAN+rVV10 with spin–orbit coupling": 2.15}}, {"transition": "(0/-1)", "caution": "Some of these results are doubtful; see the notes after them.", "from_the_vacuum_eV": {"HSE06": -4.24, "screened hybrid": -4.33, "r²SCAN+rVV10": -4.08, "rev-vdW-DF2": -4.17, "r²SCAN+rVV10 with spin–orbit coupling": -4.04}, "above_the_valence_band_eV": {"HSE06": 2.07, "screened hybrid": 2.47, "r²SCAN+rVV10": 2.0, "rev-vdW-DF2": 1.84, "r²SCAN+rVV10 with spin–orbit coupling": 2.01}, "below_the_conduction_band_eV": {"HSE06": 0.77, "screened hybrid": 1.27, "r²SCAN+rVV10": 0.59, "rev-vdW-DF2": 0.02, "r²SCAN+rVV10 with spin–orbit coupling": 0.56}, "notes_on_the_results": {"caution": ["At the charge -1, r²SCAN+rVV10 has another shape or spin than HSE06, and rev-vdW-DF2 starts from that."]}}, {"transition": "(-1/-2)", "caution": "Some of these results are doubtful; see the notes after them.", "from_the_vacuum_eV": {"HSE06": -3.21, "screened hybrid": -3.27, "r²SCAN+rVV10": -3.3, "r²SCAN+rVV10 with spin–orbit coupling": -3.27}, "above_the_valence_band_eV": {"HSE06": 3.1, "screened hybrid": 3.53, "r²SCAN+rVV10": 2.78, "r²SCAN+rVV10 with spin–orbit coupling": 2.78}, "below_the_conduction_band_eV": {"HSE06": -0.26, "screened hybrid": 0.21, "r²SCAN+rVV10": -0.19, "r²SCAN+rVV10 with spin–orbit coupling": -0.21}, "notes_on_the_results": {"caution": ["At the charge -1, r²SCAN+rVV10 has another shape or spin than HSE06, and rev-vdW-DF2 starts from that."]}}], "agreement_of_the_methods": "HSE06, r²SCAN+rVV10 and rev-vdW-DF2 agree on the sign of the formation energy from the elements, and span 0.18 eV, or 4% of the largest. HSE06, screened hybrid, r²SCAN+rVV10 and rev-vdW-DF2 agree on its charge at mid-gap. From the vacuum, the 4 functionals' (+2/+1) levels span 0.13 eV, or 5% of HSE06's gap. From the vacuum, the 4 functionals' (+1/0) levels span 0.09 eV, or 3% of HSE06's gap. From the vacuum, the 4 functionals' (0/-1) levels span 0.25 eV, or 9% of HSE06's gap. From the vacuum, the 3 functionals' (-1/-2) levels span 0.09 eV, or 3% of HSE06's gap.", "states": [{"charge": 2, "method": "HSE06", "net_spin_μB": 2, "structure": "One Re lies 0.32 Å outwards from a site of Ga, with 3 Se at 2.33 Å and 1 Ga at 2.59 Å.", "largest_moments_μB": ["Re 1.39", "Se 0.11", "Se 0.11", "Se 0.11"], "Bader_charges_e": ["Re +0.68"], "one_electron_levels_in_the_gap_eV": {"HSE06": ["1.14 (×2): up, empty, 42% on Se, 40% on Re, 17% on Ga", "1.93: up, empty, 42% on Se, 30% on Re, 28% on Ga", "1.04 (×2): down, empty, 50% on Re, 30% on Se, 20% on Ga", "1.55 (×2): down, empty, 42% on Re, 38% on Se, 19% on Ga", "2.22: down, empty, 40% on Se, 31% on Ga, 29% on Re"], "r²SCAN+rVV10 with spin–orbit coupling": ["0.47 (×2): empty", "0.74: empty", "0.83: empty", "1.08 (×2): empty", "1.58: empty", "1.75: empty", "2.50 (×2): empty"]}, "charge_correction_eV": 2.9, "nearest_atoms": ["Re 0.00 0.00 1.55", "Ga 0.00 0.00 -1.05", "Se 1.91 -1.10 2.28", "Se 0.00 2.21 2.28", "Se -1.91 -1.10 2.28"]}, {"charge": 1, "method": "HSE06", "net_spin_μB": 1, "structure": "One Re lies 0.28 Å outwards from a site of Ga, with 3 Se at 2.34 and 2.38 (×2) Å and 1 Ga at 2.55 Å.", "largest_moments_μB": ["Re 0.75", "Se 0.07"], "Bader_charges_e": ["Re +0.60"], "one_electron_levels_in_the_gap_eV": {"HSE06": ["0.02: up, filled, 49% on Se, 27% on Ga, 24% on Re", "1.64: up, empty, 43% on Re, 37% on Se, 20% on Ga", "1.69: up, empty, 42% on Re, 38% on Se, 20% on Ga", "2.29: up, empty, 40% on Se, 31% on Re, 29% on Ga", "0.21: down, filled, 44% on Re, 36% on Se, 20% on Ga", "1.41: down, empty, 53% on Re, 27% on Se, 20% on Ga", "1.86: down, empty, 41% on Re, 37% on Se, 22% on Ga", "1.89: down, empty, 42% on Re, 35% on Se, 22% on Ga", "2.46: down, empty, 39% on Se, 32% on Ga, 29% on Re"], "r²SCAN+rVV10 with spin–orbit coupling": ["0.16: filled", "0.37: filled", "0.79: empty", "1.21: empty", "1.30: empty", "1.39 (×2): empty", "1.91: empty", "2.03: empty"]}, "charge_correction_eV": 0.73, "nearest_atoms": ["Re 0.00 0.00 1.51", "Ga -0.04 0.01 -1.03", "Se 1.90 -1.11 2.31", "Se -0.05 2.21 2.36", "Se -1.94 -1.08 2.37"], "next_states_found": [{"higher_by_eV": {"HSE06": 0.02}, "net_spin_μB": 3, "structure": "One Re lies 0.34 Å outwards and 0.14 Å sideways from a site of Ga, with 3 Se at 2.38 and 2.40 (×2) Å and 1 Ga at 2.57 Å."}]}, {"charge": 0, "method": "HSE06", "net_spin_μB": 0, "structure": "One Re lies 0.27 Å outwards from a site of Ga, with 3 Se at 2.39 Å and 1 Ga at 2.50 Å.", "Bader_charges_e": ["Re +0.50"], "one_electron_levels_in_the_gap_eV": {"HSE06": ["0.60 (×2): filled, 51% on Re, 30% on Se, 18% on Ga", "2.28 (×2): empty, 39% on Re, 34% on Se, 27% on Ga", "2.72: empty, 43% on Se, 37% on Ga, 20% on Re"], "r²SCAN+rVV10 with spin–orbit coupling": ["0.72 (×2): filled", "0.75 (×2): filled", "1.79 (×4): empty", "2.30 (×2): empty"]}, "nearest_atoms": ["Re 0.00 0.00 1.54", "Ga 0.00 0.00 -0.97", "Se 1.92 -1.11 2.41", "Se 0.00 2.22 2.41", "Se -1.92 -1.11 2.41", "Ga -1.92 3.30 1.22", "Ga -3.81 0.01 1.22", "Ga 1.89 -3.31 1.21", "Ga 1.91 3.30 1.21", "Ga -1.90 -3.31 1.21", "Ga 3.81 0.01 1.21"], "next_states_found": [{"higher_by_eV": {"HSE06": 0.01}, "net_spin_μB": 4, "structure": "One Re lies 0.29 Å outwards from a site of Ga, with 3 Se at 2.47 Å and 1 Ga at 2.54 Å."}, {"higher_by_eV": {"HSE06": 0.18}, "net_spin_μB": 2, "structure": "One Re lies 0.34 Å outwards and 0.21 Å sideways from a site of Ga, with 3 Se at 2.40 (×2) and 2.44 Å and 1 Ga at 2.49 Å."}]}, {"charge": -1, "method": "HSE06", "net_spin_μB": 5, "structure": "One Re lies 0.09 Å outwards from a site of Ga, with 1 Ga at 2.53 Å and 3 Se at 2.57 Å.", "largest_moments_μB": ["Re 3.67", "Se 0.17", "Se 0.17", "Se 0.17", "Ga 0.14"], "Bader_charges_e": ["Re +0.46"], "one_electron_levels_in_the_gap_eV": {"HSE06": ["0.04 (×2): up, filled, 64% on Se, 36% on Ga", "0.77 (×2): up, filled, 44% on Se, 40% on Re, 16% on Ga", "1.17: up, filled, 45% on Se, 34% on Re, 21% on Ga", "0.06 (×2): down, filled, 64% on Se, 36% on Ga"], "r²SCAN+rVV10 with spin–orbit coupling": ["0.04 (×4): filled", "1.05: filled", "1.16: filled", "1.20: filled", "1.29: filled", "1.57: filled", "2.19: empty", "2.32 (×2): empty", "2.53: empty"]}, "charge_correction_eV": 0.73, "nearest_atoms": ["Re 0.00 0.00 1.35", "Ga 0.00 0.00 -1.18", "Se 1.97 -1.14 2.55", "Se 0.00 2.28 2.55", "Se -1.97 -1.14 2.55", "Ga 1.83 3.23 1.25", "Ga -1.83 3.23 1.25", "Ga -1.89 -3.20 1.25", "Ga -3.72 -0.03 1.25", "Ga 1.89 -3.21 1.25", "Ga 3.72 -0.03 1.25"], "next_states_found": [{"higher_by_eV": {"HSE06": 0.16}, "net_spin_μB": 1, "structure": "One Re lies 0.34 Å outwards and 0.18 Å sideways from a site of Ga, with 3 Se at 2.42 Å and 1 Ga at 2.45 Å."}, {"higher_by_eV": {"HSE06": 0.16}, "net_spin_μB": 3, "structure": "One Re lies 0.31 Å outwards and 0.10 Å sideways from a site of Ga, with 3 Se at 2.45 and 2.48 (×2) Å and 1 Ga at 2.46 Å."}]}, {"charge": -2, "method": "HSE06", "net_spin_μB": 2, "structure": "One Ga lies 0.30 Å inwards and 1.20 Å sideways from a site of Ga, with 1 Ga at 2.44 Å, 1 Re at 2.52 Å and 2 Se at 2.54 Å. From it, that site's other neighbours are 1 Se at 3.68 Å. One Re lies 0.25 Å outwards and 0.24 Å sideways from a site of Ga, with 3 Se at 2.43, 2.47 and 2.56 Å and 2 Ga at 2.47 and 2.52 Å. Those two sites are 3.78 Å apart, in one plane of atoms.", "largest_moments_μB": ["Re 1.52", "Se 0.12", "Se 0.06", "Ga 0.05"], "Bader_charges_e": ["Ga +0.54", "Re +0.29"], "one_electron_levels_in_the_gap_eV": {"HSE06": ["0.12: up, filled, 65% on Se, 35% on Ga", "0.21: up, filled, 63% on Se, 33% on Ga", "0.56: up, filled, 40% on Se, 39% on Re, 21% on Ga", "0.74: up, filled, 47% on Re, 33% on Se, 20% on Ga", "1.05: up, filled, 47% on Se, 29% on Ga, 24% on Re", "1.22: up, filled, 46% on Re, 36% on Se, 18% on Ga", "2.80: up, empty, 43% on Se, 34% on Ga, 23% on Re", "0.05: down, filled, 64% on Se, 36% on Ga", "0.12: down, filled, 64% on Se, 35% on Ga", "0.25: down, filled, 65% on Se, 33% on Ga", "1.10: down, filled, 40% on Se, 35% on Ga, 26% on Re", "1.37: down, filled, 49% on Re, 29% on Se, 22% on Ga", "2.81: down, empty, 36% on Se, 33% on Re, 32% on Ga"], "r²SCAN+rVV10 with spin–orbit coupling": ["0.04 (×2): filled", "0.11 (×2): filled", "0.23: filled", "0.26: filled", "0.69: filled", "0.89: filled", "1.07: filled", "1.18: filled", "1.32: filled", "1.51: filled", "2.16: empty", "2.43: empty", "2.52: empty"]}, "charge_correction_eV": 2.91, "nearest_atoms": ["Ga 0.46 0.24 1.00", "Re -1.10 -1.66 1.56", "Ga -1.22 -1.73 -0.91", "Ga 0.60 1.39 -1.15", "Se 0.75 -3.04 2.33", "Se -1.47 0.54 2.62", "Se -3.13 -2.93 2.47", "Se 0.62 3.61 2.47", "Se 2.55 0.24 2.45", "Ga 2.65 -1.92 1.29", "Ga 2.54 -1.84 -1.17", "Ga 4.33 1.38 1.26", "Ga 2.41 4.66 1.34", "Ga -1.18 4.65 1.33", "Ga -3.11 -5.06 1.29", "Ga -4.97 -1.85 1.29", "Ga -3.20 1.48 1.26", "Se -1.29 0.31 -2.38"], "next_states_found": [{"higher_by_eV": {"HSE06": 0.0}, "net_spin_μB": 4, "structure": "One Ga lies 0.33 Å inwards and 1.10 Å sideways from a site of Ga, with 1 Ga at 2.43 Å, 2 Se at 2.51 Å and 1 Re at 2.59 Å. From it, that site's other neighbours are 1 Se at 3.59 Å. One Re lies 0.14 Å outwards and 0.20 Å sideways from a site of Ga, with 2 Ga at 2.53 and 2.59 Å and 3 Se at 2.56, 2.58 and 2.60 Å. Those two sites are 3.78 Å apart, in one plane of atoms."}, {"higher_by_eV": {"HSE06": 0.09}, "net_spin_μB": 0, "structure": "One Ga lies 0.34 Å inwards and 1.25 Å sideways from a site of Ga, with 1 Ga at 2.44 Å, 2 Se at 2.50 and 2.55 Å and 1 Re at 2.54 Å. From it, that site's other neighbours are 1 Se at 3.77 Å. One Re lies 0.25 Å outwards and 0.16 Å sideways from a site of Ga, with 3 Se at 2.42, 2.48 and 2.50 Å and 2 Ga at 2.45 and 2.54 Å. Those two sites are 3.77 Å apart, in one plane of atoms."}]}], "lowest_neutral_shapes_of_the_search": [{"method": "r²SCAN+rVV10, roughly, in the small cell", "above_the_lowest_eV": 0.0, "net_spin_μB": 0, "structure": "One Re lies 0.29 Å outwards from a site of Ga, with 3 Se at 2.38 Å and 1 Ga at 2.48 Å."}, {"method": "r²SCAN+rVV10, roughly, in the small cell", "above_the_lowest_eV": 0.14, "net_spin_μB": 2, "structure": "One Re lies 0.34 Å outwards and 0.19 Å sideways from a site of Ga, with 3 Se at 2.40 (×2) and 2.43 Å and 1 Ga at 2.47 Å."}, {"method": "r²SCAN+rVV10, roughly, in the small cell", "above_the_lowest_eV": 0.48, "net_spin_μB": 2, "structure": "One Ga lies 1.22 Å inwards and 1.26 Å sideways from a site of Ga, with 1 Re at 2.32 Å and 2 Se at 2.39 Å. From it, that site's other neighbours are 2 Se at 3.51 Å. One Re lies 1.22 Å inwards and 1.06 Å sideways from a site of Ga, with 5 Ga at 2.32 and 3.27 (×4) Å and 4 Se at 2.59 Å. From it, that site's other neighbours are 1 Se at 4.00 Å. Those two sites are 2.44 Å apart, one above the other."}], "run_times": ["r²SCAN+rVV10 single point in our DFT code (48 atoms): 17 s on 4 vCPUs (AMD EPYC).", "r²SCAN+rVV10 rough relaxations of the search, up to eight in turn, in our DFT code, 22 runs (48 atoms): 139 to 1,764 s each on 4 vCPUs (AMD EPYC 9755).", "relaxations with a learned potential, and not DFT (48 atoms): 6 s on one shared H100.", "r²SCAN+rVV10 single point in our DFT code, 7 runs (144 atoms): 64 to 571 s each on 16 vCPUs (AMD EPYC, AMD EPYC 9755).", "r²SCAN+rVV10 relaxation in our DFT code, 12 runs (144 atoms): 210 to 755 s each on 16 vCPUs (AMD EPYC 9755).", "HSE06 single point in our DFT code (144 atoms): 14 s on one H200.", "HSE06 relaxation in our DFT code, 21 runs (144 atoms): 15 to 61 s each on one H100.", "HSE06 search for a lower electronic state in our DFT code, 7 runs (144 atoms): 50 to 218 s each on one H100.", "r²SCAN+rVV10 search for a lower electronic state in our DFT code, 8 runs (144 atoms): 475 to 4,068 s each on 16 vCPUs (AMD EPYC 9755, Intel Xeon 6975P-C).", "screened hybrid single point in our DFT code (144 atoms): 48 s on one H200.", "screened hybrid single point with a search for a lower electronic state in our DFT code, 5 runs (144 atoms): 73 to 376 s each on one H100.", "rev-vdW-DF2 single point in our DFT code (144 atoms): 47 s on 16 vCPUs (AMD EPYC).", "rev-vdW-DF2 relaxation with a search for a lower electronic state in our DFT code, 5 runs (144 atoms): 187 to 1,399 s each on 16 vCPUs (AMD EPYC 9755).", "r²SCAN+rVV10 spin–orbit single point in our DFT code (144 atoms): 16 s on one H200.", "r²SCAN+rVV10 spin–orbit single point with a search for a lower electronic state in our DFT code, 5 runs (144 atoms): 24 to 125 s each on one H100."]}